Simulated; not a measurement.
{"formula": "Rb2LiPdBr6", "space_group": "R-3m", "property": "band gap", "method": {"name": "HSE06, without phonons or spin–orbit coupling", "program": "The DFT code, with its own PAW data", "known_error": "In our one test on a magnet of a 4d or 5d metal HSE06's gap was about 2 eV wider than the measured one, and in 44 magnetic insulators of 3d metals it missed by 0.7 eV on average."}, "notes": ["The remaining notes are on the crystal's structure and ground state.", "Without a U, r²SCAN+rVV10 can turn an insulating oxide or halide with moments into a metal.", "r²SCAN+rVV10 can give a metal moments that are too large, or that the real one lacks, and can choose the wrong order."], "caution": "The crystal's structure or ground state is in some doubt; see the notes after the results.", "structure": {"cell": {"a": 7.304, "c": 37.269}, "sites": [["Rb", "6c", 0, 0, 0.1231], ["Rb", "6c", 0, 0, 0.2956], ["Li", "6c", 0, 0, 0.4185], ["Pd", "3a", 0, 0, 0], ["Pd", "3b", 0, 0, 0.5], ["Br", "18h", 0.1659, 0.8341, 0.4606], ["Br", "18h", 0.1641, 0.8359, 0.0399]], "relaxed_in": "r²SCAN+rVV10", "starting_structure": "a calculated one from the Alexandria database"}, "values": {"band_gap_eV": 0.2, "gap_type": null, "least_direct_gap_eV": null, "sizes_of_the_largest_moments_within_atomic_spheres_μB": {"Pd": 0.57}}, "ground_state": {"method": "r²SCAN+rVV10", "program": "dft", "energy_above_hull_meV_per_atom": 37, "band_gap_eV": 0.0, "magnetic_order": "ferromagnetic", "kind_of_order_is_decided_in_this_method": false}, "notes_on_the_results": {"notes": ["By itself the majority spin has a gap of 0.20 eV, and the minority spin one of 1.87.", "The band edges were sought over the whole zone, but the least direct gap wasn't.", "HSE06's state is the lowest that the DFT code found in a search among other orbitals, spin states and valences, in the ground state's cell and magnetic order.", "It lies 3.5 meV per atom below the state that HSE06 reaches without a search, which has no gap.", "Its orbitals appear to be complex ones, which carry currents even without spin–orbit coupling, since the DFT code gave up the symmetry between k and −k for them.", "Exact exchange can favour those in a structure that is held symmetric, whereas a distortion might favour real orbitals, with another gap.", "The search can miss a lower state, and doesn't try orders of the charges or orbitals that need a larger cell.", "The gap is from a k-mesh of 32 points, and is 1% narrower on one of 108.", "The remaining notes are on the crystal's structure and ground state.", "The magnetic order is undecided, since the lowest states are too close to rank with confidence.", "The Pd ions lie on a symmetry axis and, by a rough count from the net moment, may have their d level partly filled. Uniform strains that split it led to no clearly lower state, but no run started from a Jahn–Teller distortion that alternates from ion to ion. So r²SCAN+rVV10 could have missed a gap that needs such a distortion, or an order of the orbitals or charges."]}, "run_times": {"this_property": ["HSE06 single point (20 atoms, 32 k-points, spin-polarised): 67 s on 16 vCPUs (Intel Xeon).", "HSE06 search for a lower state of the electrons (20 atoms, 32 k-points, spin-polarised): 29 min on 16 vCPUs (Intel Xeon).", "HSE06 single point with a search for the band edges (20 atoms, 32 k-points, spin-polarised): 6.5 min on 16 vCPUs (Intel Xeon).", "HSE06 single point with a search for the band edges, on a denser k-mesh (20 atoms, 108 k-points, spin-polarised): 10 min on 16 vCPUs (Intel Xeon).", "Together these used 13 vCPU-hours."]}}